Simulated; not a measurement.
{"formula": "Mg3Pd4Pt3P2", "space_group": "Cmmm", "property": "plasma frequency and Fermi velocity", "method": {"name": "r²SCAN", "program": "The DFT code and BoltzTraP2 26.3.1", "known_error": "In our tests on 28 metals, its plasma frequencies missed the measured ones by 13% in the median and were mostly too high, most of all in the magnets Fe and FeSn, at 1.7 and 2.6 times the measured."}, "notes": ["BoltzTraP2 interpolated the bands from 507 irreducible k-points. The sums over the Fermi surface are at 300 K, without spin–orbit coupling. The plasma frequency is Drude's, unscreened. All electrons are taken to have one mean free path λ, which isn't calculated. Correlations that make electrons heavier are left out."], "structure": {"cell": {"a": 3.856, "b": 26.685, "c": 3.935}, "sites": [["Mg", "2a", 0, 0, 0], ["Mg", "4i", 0, 0.206, 0], ["Pd", "4i", 0, 0.3675, 0], ["Pd", "4j", 0, 0.2872, 0.5], ["Pt", "2c", 0.5, 0, 0.5], ["Pt", "4j", 0, 0.1331, 0.5], ["P", "4j", 0, 0.4148, 0.5]], "relaxed_in": "r²SCAN", "starting_structure": "a calculated one from the Alexandria database"}, "values": {"plasma_frequency_eV": 4.19, "rms_fermi_velocity_1e5_m_per_s": 6.41, "resistivity_times_mean_free_path_1e-16_ohm_m2": 18.9, "lowest_plasma_frequency_eV": 3.93, "highest_plasma_frequency_eV": 4.37, "resistivity_times_mean_free_path_along_best_axis_1e-16_ohm_m2": 18.0, "resistivity_times_mean_free_path_along_worst_axis_1e-16_ohm_m2": 20.5}, "ground_state": {"method": "r²SCAN", "program": "dft", "energy_above_hull_meV_per_atom": 81, "magnetic_order": "none"}, "notes_on_the_results": {"notes": ["The plasma frequency is 4.37 eV along b, 4.27 along c and 3.93 along a, with a root mean square of 4.19. On their own k-mesh, these sums have 0.28 states per eV and atom at the Fermi level.", "The resistivity times λ is 18.0 × 10⁻¹⁶ Ω m² along c, 18.3 along b and 20.5 along a, with a harmonic mean of 18.9.", "The remaining notes are on the crystal's structure and ground state.", "The crystal's relaxation began in space group Amm2 with 12 atoms in the primitive cell, and ended within 0.03 Å of the higher symmetry of space group Cmmm."]}, "run_times": {"this_property": ["r²SCAN single point with band energies, 5 runs (12 atoms, 200 k-points): from 9 s (bands at 96 k-points) to 34 s (bands at 507 k-points) on 16 vCPUs (AMD EPYC), summing to 1.8 min.", "BoltzTraP2, band interpolation and Boltzmann transport, 3 runs (12 atoms, 8 bands): from 6 s (96 irreducible k-points) to 9 s (507 irreducible k-points) on 4 vCPUs (AMD EPYC), summing to 21 s.", "Together these used 30 vCPU-minutes."]}}